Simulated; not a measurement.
{"formula": "YWO4Br", "space_group": "C2/m", "property": "orbital make-up of the electronic states", "method": {"name": "r²SCAN, with Löwdin's projections of the states", "program": "our DFT code", "known_error": "In our tests on 61 crystals, our DFT code and VASP agreed within 0.05 eV on a centre and 1 point on a share nine times in ten, but another choice of orbitals often changes a share by 10 to 60% of itself, and typically moves a centre by 0.1 eV, or by 0.3 for an early metal's d and 0.7 for a metal's p."}, "notes": ["Our DFT code projects the states on free atoms' orbitals, made orthogonal by Löwdin's method, and our own script averages over energy, so counts and shares are approximate.", "A shell's centre is the mean energy of the middle 80% of its filled states, over all its element's atoms, and its marks are the means around their 10% and 90% points. Its count includes its share of the bonds, so a formally empty shell has one too.", "What a shell has below the lowest energy that is counted, as in the 2s bands of N, O and F, is left out, so its count can be short.", "Energies are from the valence-band top, and states are counted down to −12 eV. A shell may have gaps between its marks, so its centre is a mean and needn't be a level. Weight in a distant band can pull a mark far out, and the centre too.", "The shares of the highest filled and the lowest empty state are means over any states that are degenerate with them. Those within 0.3 eV can differ, since a flatter band nearby can outweigh that state.", "The rest of the states lies in shells that aren't named, such as most elements' outer s, or in no orbital, as between the atoms. Most metals' empty p shells aren't projected on, so their neighbours' counts and shares take in part of that weight.", "The d shell of Y is wide enough to take in part of the neighbours' states, so its weight in the filled states can be too high.", "These states are calculated without spin–orbit coupling, which would split Br 4p and W 5d.", "The remaining notes are on the crystal's structure and ground state.", "The gap in r²SCAN is typically 20 to 30% too narrow, by our tests."], "caution": "The crystal's structure or ground state is in some doubt; see the notes after the results.", "values": {"filled_shells": {"Y 4d": {"electrons_per_atom": 1.1, "centre_eV": -4.03, "lower_mark_eV": -6.1, "upper_mark_eV": -1.4}, "W 5d": {"electrons_per_atom": 3.1, "centre_eV": -5.53, "lower_mark_eV": -6.2, "upper_mark_eV": -4.4}, "O 2p": {"electrons_per_atom": 4.8, "centre_eV": -4.0, "lower_mark_eV": -6.0, "upper_mark_eV": -2.3}, "Br 4p": {"electrons_per_atom": 5.5, "centre_eV": -1.41, "lower_mark_eV": -2.9, "upper_mark_eV": -0.5}}, "shares_within_0.3_eV_of_the_valence_band_top_percent": {"Br 4p": 92, "Y 4d": 5, "O 2p": 1, "the rest": 2}, "shares_within_0.3_eV_of_the_conduction_band_bottom_percent": {"W 5d": 51, "Y 4d": 24, "O 2p": 20, "Br 4p": 2, "the rest": 3}, "shares_of_the_highest_filled_state_percent": {"Br 4p": 92, "Y 4d": 5, "O 2p": 1, "the rest": 1}, "shares_of_the_lowest_empty_state_percent": {"W 5d": 51, "Y 4d": 28, "O 2p": 17, "Br 4p": 3, "the rest": 2}}, "structure": {"cell": {"a": 10.499, "b": 7.225, "c": 6.916, "beta": 107.21}, "sites": [["Y", "4i", 0.2311, 0, 0.1217], ["W", "4i", 0.3654, 0, 0.7358], ["O", "4i", 0.3019, 0, 0.4702], ["O", "4i", 0.4584, 0, 0.1933], ["O", "8j", 0.1973, 0.3092, 0.1532], ["Br", "4i", 0.0119, 0, 0.7545]], "relaxed_in": "r²SCAN", "starting_structure": "a calculated one from the Materials Cloud three-dimensional crystals database, as copied in the data set Massive Atomic Diversity"}, "ground_state": {"method": "r²SCAN", "program": "our DFT code", "energy_above_hull_meV_per_atom": 5, "magnetic_order": "none"}, "notes_on_the_results": {"notes": ["The remaining notes are on the crystal's structure and ground state.", "The crystal lies 5 meV per atom above another structure of this formula, one from the Materials Project in space group P-1."]}, "run_times": {"this_property": ["Our DFT code, r²SCAN single point with density of states (14 atoms, 100 k-points, 900-point k-mesh for the density of states): 24 s on 16 vCPUs (AMD EPYC)."]}}